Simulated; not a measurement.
{"material": "amorphous Al₀.₈Ga₀.₂O₁.₅ on GaN", "family": "amorphous insulators on GaN and silicon carbide", "design": {"channel": "GaN", "host": "Al", "guest": "Ga", "share": 0.2, "nitrogen": 0}, "what": "one cell of amorphous Al₀.₈Ga₀.₂O₁.₅", "formula": "Al40Ga10O75", "method": "Quenched from the melt with the learned potential PET-MAD, which also gave the vibrations, and relaxed with its cell in r²SCAN (our DFT code). The gap with vibrations is from one snapshot, so its difference from the gap at rest is noisy. A gap is at Γ. It passes over one filled level for every 20 anions, and up to as many empty ones that are spread over fewer than ten atoms. Our DFT code is version 0.2.0, and VASP is version 6.6.1, in our patched build r10. PET-MAD gives forces in two ways, as the gradient of its energy and by a quicker direct prediction, which needn't agree with it. This cell was quenched with the gradient, and the glasses in the method's own check against measurements with the direct forces. The optical permittivity is from r²SCAN in VASP.", "check_against_measurements": {"summary": "Barriers for holes were compared with 18 photoemission values from three groups, mostly of simple oxides on GaN. A change of insulator within one group's values was 0.63 eV off, against 1.03 eV for predicting no change, but among the metal oxides alone it was hardly better than predicting no change. Barriers for electrons failed the same check (1.6 eV off, no better than no change), and oxynitrides, the interface's own dipole and the other properties are unchecked.", "properties": {"barrier for holes": {"bar": "missed, with an error in a change of 0.63 eV, where 0.5 was allowed and predicting no change gives 1.03", "least_change_taken_as_resolved": "0.65 eV"}}, "failed": {"barrier for electrons": "an error in a change of 1.63 eV, against a bar of 0.50 and 1.60 for predicting no change"}}, "known_limit": "Against 12 measured cases on GaN and SiC, ten of this method's conduction edges were within about 0.8 eV, as often high as low. MgO's was about 3 eV too low, and that of an oxide of Al and Ti 1.5 eV too high. So a change in the barrier for electrons between insulators was no better than predicting none.", "caveats": ["By our own rule, a cell is partly crystallised if its cations' strongest Bragg peak is over half a perfect crystal's. Glassy ones have 0.15 to 0.4 of it, and some lie between.", "The hybrid's gaps of these glasses can miss those of real films by about 2 eV either way. Silica's is 9.9 eV against a measured 8.9 (Afanas'ev and Stesmans, 2000), and MgO's barriers on GaN are 2.3 eV for holes and 0.1 for electrons, against a measured 1.2 and 2.8 (Supardan and colleagues, 2019)."], "quench_ps": 13.8, "partly_crystallised": false, "density_g_cm3": 3.622, "optical_permittivity_zz": 2.923, "gap_ev": {"r2scan": 4.067, "hse06": 5.199, "dielectric_dependent_pbe0": 6.888, "dielectric_dependent_pbe0_with_vibrations": 6.669}, "cations": {"Al": {"anions_around": 4.675, "median_bond_angstrom": 1.822}, "Ga": {"anions_around": 4.4, "median_bond_angstrom": 1.881}}, "largest_force_left_ev_angstrom": 0.028, "structure_from_learned_potential": {"lattice_angstrom": [[11.122, 0.0, 0.0], [0.0, 11.122, 0.0], [0.0, 0.0, 11.122]], "sites_fractional": [["O", 0.2697, 0.2023, 0.1987], ["O", 0.807, 0.5309, 0.1411], ["O", 0.9571, 0.6359, 0.6447], ["O", 0.7165, 0.7023, 0.715], ["Al", 0.392, 0.0176, 0.5305], ["Ga", 0.908, 0.8561, 0.4058], ["Al", 0.7667, 0.5158, 0.9781], ["Al", 0.425, 0.1988, 0.8569], ["O", 0.4014, 0.5823, 0.9323], ["O", 0.7077, 0.4933, 0.7995], ["Al", 0.5063, 0.6404, 0.3762], ["Ga", 0.5838, 0.2797, 0.0654], ["Ga", 0.8715, 0.2171, 0.0032], ["O", 0.8324, 0.3619, 0.9335], ["O", 0.7494, 0.4035, 0.3587], ["O", 0.3006, 0.8478, 0.9154], ["O", 0.0909, 0.7553, 0.794], ["Al", 0.7786, 0.6444, 0.4738], ["Al", 0.9532, 0.0492, 0.7573], ["Al", 0.2514, 0.044, 0.1623], ["O", 0.2968, 0.6946, 0.1128], ["Al", 0.0076, 0.1001, 0.1922], ["Al", 0.5983, 0.3588, 0.3497], ["Al", 0.5493, 0.9943, 0.7196], ["O", 0.6721, 0.9718, 0.6013], ["Al", 0.3129, 0.7422, 0.2643], ["Al", 0.6535, 0.7866, 0.0109], ["Al", 0.2552, 0.2538, 0.6315], ["O", 0.3773, 0.3628, 0.6211], ["O", 0.0898, 0.5182, 0.4665], ["O", 0.2851, 0.1997, 0.7804], ["O", 0.0609, 0.7887, 0.0149], ["O", 0.088, 0.6325, 0.1991], ["Al", 0.7661, 0.3603, 0.5213], ["O", 0.4283, 0.2649, 0.0058], ["Ga", 0.0969, 0.4022, 0.8612], ["O", 0.0596, 0.8116, 0.4971], ["O", 0.605, 0.3172, 0.5064], ["Al", 0.3277, 0.4616, 0.3169], ["Ga", 0.1422, 0.8804, 0.8965], ["O", 0.1157, 0.311, 0.5827], ["O", 0.824, 0.2687, 0.1657], ["O", 0.653, 0.6398, 0.9597], ["Al", 0.5115, 0.2736, 0.6255], ["Al", 0.7742, 0.9097, 0.1876], ["Al", 0.5471, 0.5355, 0.8964], ["Al", 0.0288, 0.5731, 0.3309], ["O", 0.5966, 0.2529, 0.2312], ["Al", 0.7328, 0.1463, 0.233], ["O", 0.7589, 0.9078, 0.0187], ["O", 0.1923, 0.3126, 0.9671], ["O", 0.1014, 0.9777, 0.1524], ["O", 0.9986, 0.4235, 0.2852], ["O", 0.8829, 0.6101, 0.8956], ["O", 0.6153, 0.4254, 0.9971], ["O", 0.9985, 0.9974, 0.3992], ["O", 0.8181, 0.7845, 0.5349], ["O", 0.692, 0.7652, 0.163], ["Al", 0.9672, 0.285, 0.6632], ["O", 0.5031, 0.0096, 0.4071], ["Al", 0.293, 0.3069, 0.0841], ["Al", 0.3966, 0.9647, 0.9784], ["Al", 0.6129, 0.6002, 0.6525], ["O", 0.4404, 0.9, 0.6558], ["O", 0.0245, 0.1728, 0.0482], ["O", 0.8581, 0.0512, 0.1868], ["O", 0.0567, 0.1988, 0.3426], ["Al", 0.0251, 0.6696, 0.9163], ["O", 0.6847, 0.1634, 0.9999], ["O", 0.5163, 0.6701, 0.5368], ["O", 0.1997, 0.4686, 0.7448], ["O", 0.4642, 0.7859, 0.2954], ["O", 0.2374, 0.3494, 0.3812], ["O", 0.4983, 0.534, 0.7372], ["Al", 0.1575, 0.9177, 0.4129], ["O", 0.7918, 0.2908, 0.6691], ["O", 0.0908, 0.0213, 0.8351], ["O", 0.9662, 0.4418, 0.73], ["Al", 0.0698, 0.3564, 0.4224], ["Al", 0.7246, 0.0251, 0.9225], ["O", 0.6684, 0.9301, 0.8081], ["O", 0.9155, 0.813, 0.2295], ["Al", 0.8509, 0.4053, 0.2357], ["O", 0.2926, 0.8877, 0.4982], ["O", 0.5022, 0.8296, 0.9953], ["O", 0.8856, 0.63, 0.3586], ["O", 0.0415, 0.2457, 0.81], ["Ga", 0.7179, 0.3263, 0.811], ["Al", 0.5024, 0.9417, 0.2593], ["Al", 0.0652, 0.8142, 0.1731], ["O", 0.8499, 0.1042, 0.8653], ["Al", 0.7748, 0.6582, 0.237], ["Al", 0.1479, 0.1609, 0.9103], ["Al", 0.8416, 0.5708, 0.7406], ["Al", 0.9362, 0.1396, 0.4546], ["O", 0.9199, 0.312, 0.4928], ["O", 0.4794, 0.0498, 0.8684], ["O", 0.6662, 0.6382, 0.3585], ["Ga", 0.3728, 0.7665, 0.5858], ["Al", 0.2293, 0.1865, 0.3598], ["O", 0.2851, 0.6386, 0.628], ["O", 0.6352, 0.0127, 0.2059], ["Al", 0.3813, 0.7259, 0.9817], ["O", 0.9032, 0.9015, 0.7194], ["O", 0.2869, 0.1472, 0.5142], ["O", 0.7413, 0.5233, 0.5724], ["O", 0.2394, 0.0314, 0.328], ["O", 0.7533, 0.8983, 0.3536], ["Al", 0.1946, 0.5691, 0.0988], ["Ga", 0.0086, 0.791, 0.6503], ["O", 0.1775, 0.8139, 0.2912], ["O", 0.9591, 0.1231, 0.6166], ["O", 0.3327, 0.6154, 0.3561], ["Al", 0.7537, 0.8551, 0.6768], ["O", 0.2631, 0.0706, 0.9947], ["O", 0.2836, 0.4495, 0.1596], ["Al", 0.3461, 0.5093, 0.6942], ["Ga", 0.6705, 0.0083, 0.4438], ["Ga", 0.0874, 0.5269, 0.631], ["O", 0.4866, 0.1179, 0.6286], ["O", 0.3922, 0.9686, 0.1458], ["O", 0.7733, 0.1395, 0.3987], ["O", 0.1109, 0.5438, 0.9646], ["O", 0.4881, 0.4677, 0.3334], ["O", 0.5539, 0.2787, 0.7831]]}, "structure_after_r2scan": {"lattice_angstrom": [[10.997, -0.019, -0.048], [-0.019, 11.239, -0.127], [-0.048, -0.127, 11.042]], "sites_fractional": [["O", 0.2702, 0.1987, 0.1986], ["O", 0.8101, 0.5327, 0.1436], ["O", 0.9519, 0.632, 0.6383], ["O", 0.714, 0.7032, 0.7138], ["Al", 0.3908, 0.0198, 0.5333], ["Ga", 0.9082, 0.8573, 0.4071], ["Al", 0.7685, 0.5163, 0.9803], ["Al", 0.4255, 0.1954, 0.8572], ["O", 0.3974, 0.5799, 0.8934], ["O", 0.7137, 0.4885, 0.8096], ["Al", 0.5093, 0.6456, 0.3714], ["Ga", 0.5832, 0.2836, 0.065], ["Ga", 0.8705, 0.2164, 0.0072], ["O", 0.8354, 0.3602, 0.9406], ["O", 0.7493, 0.4064, 0.3608], ["O", 0.2958, 0.8442, 0.9083], ["O", 0.0844, 0.7538, 0.7912], ["Al", 0.7903, 0.641, 0.4777], ["Al", 0.9483, 0.053, 0.7549], ["Al", 0.2509, 0.0413, 0.1611], ["O", 0.3048, 0.6826, 0.1009], ["Al", 0.0065, 0.103, 0.191], ["Al", 0.597, 0.3609, 0.3514], ["Al", 0.5517, 0.9976, 0.7191], ["O", 0.6736, 0.9736, 0.6007], ["Al", 0.3138, 0.7382, 0.2541], ["Al", 0.6512, 0.7838, 0.0113], ["Al", 0.2559, 0.2554, 0.6369], ["O", 0.3764, 0.3626, 0.6397], ["O", 0.0976, 0.5165, 0.4704], ["O", 0.2812, 0.1938, 0.7841], ["O", 0.0628, 0.788, 0.0147], ["O", 0.0949, 0.6305, 0.2026], ["Al", 0.7657, 0.3604, 0.521], ["O", 0.4261, 0.2636, 0.0064], ["Ga", 0.0923, 0.4001, 0.8625], ["O", 0.0598, 0.8072, 0.4912], ["O", 0.6023, 0.3187, 0.5074], ["Al", 0.328, 0.4626, 0.32], ["Ga", 0.136, 0.8821, 0.8936], ["O", 0.1165, 0.3099, 0.5836], ["O", 0.8289, 0.2688, 0.1721], ["O", 0.6504, 0.6378, 0.9607], ["Al", 0.5125, 0.278, 0.6313], ["Al", 0.7708, 0.9107, 0.189], ["Al", 0.5576, 0.5306, 0.8825], ["Al", 0.0377, 0.5724, 0.3346], ["O", 0.5943, 0.2553, 0.2313], ["Al", 0.7292, 0.1472, 0.2275], ["O", 0.7553, 0.9065, 0.0195], ["O", 0.1879, 0.3117, 0.9696], ["O", 0.0976, 0.9785, 0.153], ["O", 0.0031, 0.424, 0.287], ["O", 0.8822, 0.6118, 0.8961], ["O", 0.6123, 0.4279, 0.9999], ["O", 0.0011, 0.9966, 0.403], ["O", 0.8204, 0.7854, 0.5362], ["O", 0.6902, 0.7649, 0.1639], ["Al", 0.9672, 0.2852, 0.6605], ["O", 0.5006, 0.0093, 0.4088], ["Al", 0.2907, 0.303, 0.0866], ["Al", 0.3949, 0.9597, 0.9745], ["Al", 0.6085, 0.6109, 0.6371], ["O", 0.4396, 0.9049, 0.6565], ["O", 0.0246, 0.1694, 0.0465], ["O", 0.8569, 0.0504, 0.1879], ["O", 0.0566, 0.197, 0.341], ["Al", 0.0264, 0.6687, 0.915], ["O", 0.6863, 0.1588, 0.0175], ["O", 0.5115, 0.6816, 0.531], ["O", 0.1979, 0.4705, 0.7514], ["O", 0.4646, 0.7856, 0.2911], ["O", 0.2415, 0.3476, 0.3825], ["O", 0.5131, 0.527, 0.7214], ["Al", 0.1578, 0.9185, 0.4098], ["O", 0.7917, 0.2912, 0.6667], ["O", 0.0864, 0.0216, 0.8331], ["O", 0.9653, 0.4425, 0.7303], ["Al", 0.0725, 0.3559, 0.4237], ["Al", 0.7204, 0.0243, 0.9266], ["O", 0.6681, 0.9297, 0.8074], ["O", 0.9124, 0.8086, 0.2285], ["Al", 0.8522, 0.4085, 0.238], ["O", 0.288, 0.8914, 0.5021], ["O", 0.4992, 0.8237, 0.9855], ["O", 0.8939, 0.6296, 0.3601], ["O", 0.0374, 0.2441, 0.808], ["Ga", 0.7253, 0.3238, 0.8124], ["Al", 0.4989, 0.9402, 0.26], ["Al", 0.0632, 0.8181, 0.1718], ["O", 0.8409, 0.1073, 0.8633], ["Al", 0.7817, 0.6648, 0.2386], ["Al", 0.1481, 0.1597, 0.9075], ["Al", 0.8379, 0.5694, 0.7397], ["Al", 0.9348, 0.1397, 0.4517], ["O", 0.9206, 0.3131, 0.4915], ["O", 0.4825, 0.0493, 0.8722], ["O", 0.6726, 0.6424, 0.3618], ["Ga", 0.367, 0.7709, 0.5882], ["Al", 0.2322, 0.1854, 0.3609], ["O", 0.2889, 0.6436, 0.6445], ["O", 0.6318, 0.0116, 0.2087], ["Al", 0.3778, 0.72, 0.9643], ["O", 0.9028, 0.9039, 0.7184], ["O", 0.2882, 0.1496, 0.5164], ["O", 0.7417, 0.524, 0.5747], ["O", 0.2421, 0.0314, 0.3282], ["O", 0.754, 0.901, 0.3554], ["Al", 0.1947, 0.5631, 0.0994], ["Ga", 0.0015, 0.7884, 0.6445], ["O", 0.1826, 0.8177, 0.2831], ["O", 0.955, 0.1241, 0.6139], ["O", 0.3311, 0.6175, 0.3504], ["Al", 0.7515, 0.8562, 0.6771], ["O", 0.261, 0.066, 0.993], ["O", 0.2841, 0.4461, 0.161], ["Al", 0.3495, 0.5207, 0.7235], ["Ga", 0.67, 0.0128, 0.4436], ["Ga", 0.0901, 0.5283, 0.6357], ["O", 0.4881, 0.1218, 0.6336], ["O", 0.3901, 0.9624, 0.1424], ["O", 0.7712, 0.1423, 0.3974], ["O", 0.1084, 0.5429, 0.9655], ["O", 0.4898, 0.472, 0.3358], ["O", 0.559, 0.277, 0.7908]]}, "run_times": ["r²SCAN and HSE06 on the channel's crystal in our DFT code (4 atoms): 11 s on 16 vCPUs (Intel Xeon).", "melt and quench of the insulator on the channel with PET-MAD, 10 runs (302 atoms): 736 to 3,460 s each on 16 vCPUs (AMD EPYC, Intel Xeon).", "r²SCAN relaxation of the stack in our DFT code, 10 runs (392 atoms): 294 to 611 s each on 16 vCPUs (AMD EPYC, Intel Xeon).", "melt, quench and vibrations of the glass with PET-MAD, on its energy's gradient, 6 runs (125 atoms): 4,374 to 4,922 s each on 4 vCPUs (AMD EPYC).", "r²SCAN relaxation of the glass in our DFT code, 6 runs (125 atoms): 120 to 239 s each on 16 vCPUs (AMD EPYC, Intel Xeon).", "levels of the glass in our DFT code, once with HSE06 and twice with dielectric-dependent PBE0, 6 runs (125 atoms): 197 to 391 s each on 16 vCPUs (AMD EPYC, Intel Xeon)."]}